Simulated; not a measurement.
{"what": "Modifying a surface, as before an etch: added H, on bare Mo(211)", "coverage": "2 H atoms in the cell, which is 2.1 per nm², or 1/4 for each (1×1) cell of the unreconstructed face", "series": "The coverage changes, through 1, 2, 4, 6, 8, 12, 16 and 24 in the cell.", "method": "Plane-wave PAW DFT in our DFT code, with a smooth cutoff centred on 570 eV, a shifted 3×4 mesh, a dipole correction, and Gaussian smearing of 0.2 eV, extrapolated to zero. Slabs and gases were relaxed in r²SCAN+rVV10. RPBE and rev-vdW-DF2 are single points on the r²SCAN+rVV10 structures and lattice, and of those only rev-vdW-DF2 has dispersion. The cell keeps the untreated lattice, so a modified layer can be strained. Energies have no zero-point, thermal or spin–orbit terms, and none is a barrier. Each slab's energy had a search for lower electronic states, spin-polarised ones included. Each gas is the lowest of a few shapes, in each functional's own lowest spin, which needn't be the measured ground state.", "starting_surface": "Mo₆₄, over 96.8 Å². The slab was cut from the bulk crystal, with 8 atomic layers. The lowest 3 are held at the bulk's places.", "search": "Basin hopping with short anneals, on the learned potentials PET-MAD-XS and PET-MAD-S (1.6), which have no spin, tried 7,142 structures, with the added atoms on the surface, in its bonds and beneath it. The lowest structures with other added elements were also tried here, first on a learned potential. The structure shown was missed by this coverage's own search, and made from the lowest with another element in the added one's place. The surface's own atoms could move, but none was added or lost. A structure didn't count if a molecule had come off (but for a hydride that hydrogen bonds hold), if two like added atoms had bonded, if one lay among the held atoms, or if it stood over 6 Å above the starting top. DFT calculated 16 of them and relaxed 10, with PET-MAD-S choosing the optimiser's steps. The lowest in this cell needn't be the real surface's form, nor one that it can reach.", "known_errors": "This kind's check against measurements passed for structures, and missed for energies and levels. In r²SCAN+rVV10, 25 bond lengths of adatoms on metals, Si and Ge were off by a mean 1.3% (0.03 Å), and the commonest site was right in all 30 layers, though for I on Ni(100) the lowest structure was a rebuilt one, and not the measured overlayer. It overbound H, O, Cl and I on metals by a mean 12% of the bond to the free atom (0.41 eV in 14 cases, against a mark of 8%), and by 28% in the four with a halogen. On those 14, rev-vdW-DF2 erred by 12% and RPBE by 5%. They take the lowest calculated coverage, which can be below the measured one. In r²SCAN+rVV10, eight changes of a work function, ionisation energy or electron affinity were off by a mean 38% (0.51 eV, against a mark of 25%), and 11 of 12 measured signs were right. The largest error was 87% (2.6 eV), for O on diamond, where the search found a rebuilt layer that the real surface needn't have. Against nine measured enthalpies of reactions among main-group gases, the bare electronic energies were off by a mean 2% (0.16 eV) in r²SCAN+rVV10, 8% in RPBE, 5% in rev-vdW-DF2 and 2% in HSE06. Against four of tungsten's fluorides, which also lack spin–orbit coupling, r²SCAN+rVV10 overbound by a mean 7% (0.9 eV). Removal energies haven't been checked against measurements, and aren't etch rates. They can jump by several eV between coverages, with how well the hole heals. Of about 1,600 whose remaining atoms another calculation also reached, a fifth were over 10% lower with the rest in its lowest known form. RPBE's removal energies can be far below the others'. In one test each on Si, TiN and HfO₂, relaxing the slabs in RPBE at its own volume raised them by 1, 5 and 19% (up to 0.65 eV), which closed under a fifth of that difference. A second search, twice as hard and from another seed, ended over 0.05 eV a cell above or below the first in 3 of 78 plain overlayers, and in 33 of 76 rebuilt layers. Those 33 differed by a median 3% of the mean reaction energy (0.04 eV), and four by over 10%. On the same structures and one k-point, VASP differed from our DFT code by a mean 0.7% in both 173 reaction energies (0.01 eV) and 100 removal energies (0.03 eV).", "doubts": ["Some of these results are doubtful; see the notes after them."], "lowest_structure_in_r²SCAN+rVV10": "The added atoms lie on the surface, and break none of its back bonds.", "reaction_energies_eV (negative is downhill)": [{"reaction": "1/2 H₂(g) → H(surface)", "mean_from_the_starting_surface": {"r²SCAN+rVV10": -0.9, "RPBE": -0.7, "rev-vdW-DF2": -0.78}, "methods_on_its_sign": "they agree", "mean_from_1_to_2_in_the_cell": {"r²SCAN+rVV10": -0.92, "RPBE": -0.72, "rev-vdW-DF2": -0.8}}, {"reaction": "H(g) → H(surface)", "mean_from_the_starting_surface": {"r²SCAN+rVV10": -3.23, "RPBE": -2.99, "rev-vdW-DF2": -3.21}, "methods_on_its_sign": "they agree"}], "taking_off_an_atom": {"about": "The energy to take one atom of the surface into the gas, alone or with ligands from within 5 Å. PET-MAD-S ranked up to 12 unlike atoms that have enough within that reach, mostly with only their own and the nearest others, and DFT relaxed what the easiest of those left behind. That had no further search, so each value is an upper bound on its reaction's energy in this cell. A lone atom was taken from a modified site. Bonds and moves are net changes, since a like atom can drop into the hole. Only these products were tried.", "from_this_surface": [{"leaves_as": "Mo(g)", "its_unpaired_electrons_in_r²SCAN+rVV10": 6, "energy_eV": {"r²SCAN+rVV10": 7.07, "RPBE": 6.54, "rev-vdW-DF2": 7.73}, "methods_on_the_sign": "they agree", "bonds_cut": {"Mo–Mo": 5, "Mo–H": 1}, "net_bonds_gained_by_the_rest": {"Mo–H": 1}, "atoms_tried": 2, "largest_move_of_the_rest_Å": 2.72, "doubts": ["Some of these results are doubtful; see the notes after them."], "notes_on_the_results": {"doubts": ["It's magnetic in r²SCAN+rVV10 (1.3 μB over all atoms) but hardly or not at all in RPBE, so that may be r²SCAN's known excess of magnetism."]}}], "from_the_starting_surface": [{"leaves_as": "Mo(g)", "its_unpaired_electrons_in_r²SCAN+rVV10": 6, "energy_eV": {"r²SCAN+rVV10": 7.0, "RPBE": 6.47, "rev-vdW-DF2": 7.65}, "methods_on_the_sign": "they agree", "bonds_cut": {"Mo–Mo": 5}, "atoms_tried": 3, "largest_move_of_the_rest_Å": 0.06, "doubts": ["Some of these results are doubtful; see the notes after them."], "notes_on_the_results": {"doubts": ["It's magnetic in r²SCAN+rVV10 (1.6 μB over all atoms) but hardly or not at all in RPBE, so that may be r²SCAN's known excess of magnetism.", "In r²SCAN+rVV10 the program warned of: unconfirmed state.", "In RPBE the program warned of: unconfirmed state.", "In rev-vdW-DF2 the program warned of: unconfirmed state."]}}]}, "the_modified_layer": {"about": "All in r²SCAN+rVV10, as means over each group. For the surface's own atoms, two numbers are the values before and after the modification. Bonds are judged by distance. A back bond joins two of the starting surface's atoms, other than H and terminal groups, and counts as broken once it's 25% longer or another atom has gone into it. ICOHP (more negative for a stronger covalent bond, and not a bond energy) and the bond order ICOBI come from our DFT code's own, still provisional projection, and compare only between bonds of the same elements. Bader's charges are left out where their basins are in doubt. Löwdin's depend on the projection, and show only trends.", "added_atoms": [{"atoms": "2 H, bonded to 2 Mo", "height_over_those_Å": 1.32, "Bader_charge_e": -0.5, "Löwdin_charge_e": -0.28, "H–Mo": {"length_Å": 1.899, "ICOHP_eV": -2.15, "ICOBI": 0.33}}], "lowest_and_highest_added_atom_over_the_starting_top_Å": [1.37, 1.37], "mean_distance_to_the_nearest_like_added_atom_Å": {"H": 5.45}, "the_surface's_atoms": [{"atoms": "4 Mo, bonded to 1 H of the added atoms", "rise_Å": 0.05, "Bader_charge_e": [-0.16, 0.1], "change_of_Löwdin_charge_e": 0.13, "back_bonds_an_atom": {"before": 5.0, "kept": 5.0}, "kept_back_bonds": {"to": "Mo", "length_Å": [2.644, 2.661], "ICOHP_eV": [-2.58, -2.42], "ICOBI": [0.743, 0.695]}}], "broken_back_bonds_in_the_cell": 0, "the_cell's_net_and_summed_absolute_moments_μB": {"before": [0.0, 1.5], "after": [-0.0, 1.2], "note": "1.1 of that last sum lies on the held atoms at the slab's back, and not in the modified layer."}}, "levels_eV": {"work_function_before_and_after": {"r²SCAN+rVV10": [4.2, 4.38], "RPBE": [3.93, 4.14], "rev-vdW-DF2": [4.35, 4.54]}, "its_change": {"r²SCAN+rVV10": 0.18, "RPBE": 0.21, "rev-vdW-DF2": 0.19}}, "other_structures": {"others_that_r²SCAN+rVV10_relaxed_to_within_0.01_to_0.2_eV_a_cell": 6, "some_with_other_sites_or_bonds (which needn't be the next lowest)": [{"r²SCAN+rVV10_energy_above_this_one_eV_a_cell": 0.36, "added_atoms": "2 H bonded to 3 Mo. Broken bonds of the surface's own: 0."}]}, "structure": {"about": "Relaxed in r²SCAN+rVV10, in Cartesian Å, and without its 32 deepest atoms.", "cell": [[10.891, 0.0, 0.0], [0.0, 8.893, 0.0], [0.0, 0.0, 28.0]], "added": ["H 7.72 4.45 12.15", "H 2.27 4.45 12.15"], "others": ["Mo 6.33 4.45 10.86", "Mo 0.89 4.45 10.86", "Mo 3.61 4.45 10.81", "Mo 9.06 4.45 10.81", "Mo 3.60 0.00 10.77", "Mo 9.05 0.00 10.77", "Mo 6.32 0.00 10.77", "Mo 0.87 0.00 10.77", "Mo 7.24 6.66 9.71", "Mo 7.24 2.23 9.71", "Mo 1.80 6.66 9.71", "Mo 1.80 2.23 9.71", "Mo 4.53 6.65 9.70", "Mo 4.53 2.24 9.70", "Mo 9.98 6.65 9.70", "Mo 9.98 2.24 9.70", "Mo 8.23 4.45 8.42", "Mo 2.78 4.45 8.42", "Mo 5.51 0.00 8.41", "Mo 0.07 0.00 8.41", "Mo 8.23 0.00 8.41", "Mo 2.79 0.00 8.41", "Mo 5.49 4.45 8.38", "Mo 0.05 4.45 8.38", "Mo 6.38 2.23 7.15", "Mo 6.38 6.66 7.15", "Mo 0.94 2.23 7.15", "Mo 0.94 6.66 7.15", "Mo 9.10 2.22 7.15", "Mo 9.10 6.67 7.15", "Mo 3.66 2.22 7.15", "Mo 3.66 6.67 7.15"]}, "notes_on_the_results": {"doubts": ["It's magnetic in r²SCAN+rVV10 (1.2 μB over all atoms) but hardly or not at all in RPBE, so that may be r²SCAN's known excess of magnetism.", "In r²SCAN+rVV10 the program warned of: unconfirmed state.", "In RPBE the program warned of: unconfirmed state.", "In rev-vdW-DF2 the program warned of: unconfirmed state.", "Of the starting surface: It's magnetic in r²SCAN+rVV10 (1.5 μB over all atoms) but hardly or not at all in RPBE, so that may be r²SCAN's known excess of magnetism."]}, "run_times": ["r²SCAN+rVV10 relaxation of the starting surface in our DFT code, with other functionals' single points (64 atoms): 2,673 s on 32 vCPUs (AMD EPYC).", "r²SCAN+rVV10 relaxations of a gas in our DFT code, with other functionals' single points, 3 runs (1 to 2 atoms): 29 to 924 s each on 8 vCPUs (AMD EPYC).", "relaxations with the treatment undone, on the learned potential PET-MAD-S (1.6): 21 s on 32 vCPUs (AMD EPYC 9755).", "r²SCAN+rVV10 relaxations of the surfaces that products leave behind, in our DFT code, with other functionals' single points, 2 runs (63 to 65 atoms): 2,198 to 9,937 s each on 32 vCPUs (AMD EPYC, AMD EPYC 9755).", "basin hopping on the learned potentials PET-MAD-XS and PET-MAD-S (1.6), 2 runs (66 atoms): 539 to 573 s each on 16 vCPUs (Intel Xeon).", "r²SCAN+rVV10 relaxations of a coverage's candidates in our DFT code, with other functionals' single points, 2 runs (66 atoms): 5,919 to 15,270 s each on 32 vCPUs (AMD EPYC, AMD EPYC 9755).", "relaxations with a learned potential, and not DFT (66 atoms): 1 s on one shared H100."]}